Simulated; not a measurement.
{"formula": "Ca2IrGa2", "space_group": "C2/c", "property": "electric field gradients and quadrupole couplings", "method": {"name": "r²SCAN", "program": "dft", "known_error": "These runs use's own PAW data, which differ from the ground state's."}, "notes": ["The gradients are for atoms at rest. Vzz is the tensor's principal value of largest size. A coupling is the size of eQVzz/h, for the isotope's tabulated quadrupole moment Q (Stone, IAEA, INDC(NDS)-0833, 2021).", "Spin–orbit coupling is left out, which can move the gradients at and beside Ir. In our tests it moved some heavy elements' by next to nothing, and Bi's in Bi₂Se₃ by over half."], "caution": "Some of these results are doubtful; see the notes after them.", "values": {"sites": {"Ca": {"Vzz_1e21_V_per_m2": -0.86, "asymmetry": 0.74, "isotope": "43Ca", "quadrupole_coupling_size_MHz": 0.852, "highest_NQR_line_MHz": 0.172}, "Ir": {"Vzz_1e21_V_per_m2": -10.9, "asymmetry": 0.76, "Vzz_axis": "towards a neighbouring Ga", "isotope": "191Ir", "quadrupole_coupling_size_MHz": 216, "highest_NQR_line_MHz": 118}, "Ga": {"Vzz_1e21_V_per_m2": -10.9, "asymmetry": 0.59, "isotope": "69Ga", "quadrupole_coupling_size_MHz": 45.0, "highest_NQR_line_MHz": 23.7}}}, "structure": {"cell": {"a": 9.664, "b": 5.641, "c": 8.1, "beta": 101.28}, "sites": [["Ca", "8f", 0.1523, 0.1094, 0.1637], ["Ir", "4e", 0, 0.61, 0.25], ["Ga", "8f", 0.122, 0.3829, 0.5019]], "relaxed_in": "r²SCAN", "starting_structure": "a calculated one from the Alexandria database"}, "ground_state": {"method": "r²SCAN", "program": "dft", "energy_above_hull_meV_per_atom": 53, "magnetic_order": "none"}, "notes_on_the_results": {"notes": ["By Löwdin's projections in the DFT code, Ir's d orbitals hold 8.15 electrons, and dxy + dx²−y² − (dxz + dyz)/2 − dz² is +0.09, with z along the axis of Vzz. These counts move charge from anions to cations, so they compare only between sites with like neighbours, and to about 0.03 electron. A positive imbalance makes Vzz more positive, but uneven p orbitals, which aren't counted, often outweigh it.", "The gradient at Ir is less sure than the known error says.", "At Ca and Ga, a coarser mesh of k-points may change the gradient by up to a quarter, or by 0.04 × 10²¹ V/m² where it is small."]}, "run_times": {"this_property": ["r²SCAN single point with electric field gradients (10 atoms, 1,920 k-points): 68 s on 16 vCPUs (Intel Xeon).", "r²SCAN single point with electric field gradients on a coarser k-mesh as a check (10 atoms, 864 k-points): 5.2 min on 4 vCPUs (Intel Xeon).", "r²SCAN single point (10 atoms, 405 k-points): 11 s on 16 vCPUs (AMD EPYC).", "Together these used 42 vCPU-minutes."]}}